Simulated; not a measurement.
{"formula": "CdCl2", "space_group": "R-3m", "property": "Bader charges", "method": {"name": "r²SCAN+rVV10, with Bader's analysis of the density", "program": "our DFT code", "known_error": "In our tests on over 100 crystals, our DFT code's and VASP's mean charges of an element differed by 0.01 e in the median, and by about 0.3 e at most, in perchlorates, where our DFT code's match a calculation with all the electrons."}, "notes": ["A Bader charge is not an oxidation state: in a salt it's usually smaller, and in an alloy it also counts how the atoms share the space.", "Our own script averages the atoms' charges, and gives any maximum of the density on a bond between two like atoms of a non-metal or metalloid to those atoms.", "The remaining notes are on the crystal's structure and ground state.", "The gap of a halide in r²SCAN+rVV10 is typically 25 to 35% too narrow, by our tests."], "values": {"mean_charges_e": {"Cd": 1.21, "Cl": -0.61}, "mean_basin_volumes_Å3": {"Cd": 15.7, "Cl": 28.9}}, "structure": {"cell": {"a": 3.833, "c": 17.45}, "sites": [["Cd", "3a", 0, 0, 0], ["Cl", "6c", 0, 0, 0.2511]], "relaxed_in": "r²SCAN+rVV10", "starting_structure": "a measured one from the Crystallography Open Database"}, "ground_state": {"method": "r²SCAN+rVV10", "program": "our DFT code", "energy_above_hull_meV_per_atom": 0, "magnetic_order": "none"}, "run_times": {"this_property": ["Our DFT code, r²SCAN+rVV10 single point with Bader charges (3 atoms, 500 k-points): 6 s on 4 vCPUs (AMD EPYC)."]}}